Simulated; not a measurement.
{"formula": "CaPdCuZn", "space_group": "R3m", "property": "relaxed structure and formation energy", "method": {"name": "r²SCAN", "program": "dft", "known_error": "On alloys and other crystals with few anions or none in our tests, it missed measured formation enthalpies by 0.05 eV per atom and volumes by 1.5% on average. Its competing phases and elements may have used any of our builds. Put on one zero, their energies agreed within 0.13 meV per atom in nine of ten, but about one magnetic run in fifty ended in another state."}, "notes": ["A learned potential took the relaxation's first steps, and DFT finished it. No distortion of lower symmetry was looked for, except any that an order of spins or orbitals brings, so the crystal may be unstable against one.", "The hull is built from a list of measured and predicted phases of these elements, in the same method. Most of those were relaxed by a learned potential and then loosely by DFT, which in a few left the potential's cell as it was.", "In our tests the cohesive energies of 22 transition metals missed by 0.4 eV per atom on average, and a compound carries its elements' errors in proportion.", "The states at the Fermi level are averaged over about 0.1 eV.", "Our list of phases has no other structure of this formula, so none was compared."], "values": {"formation_energy_eV_per_atom": -0.409, "energy_above_hull_meV_per_atom": 76, "cohesive_energy_eV_per_atom": 3.3, "band_gap_eV": 0.0, "states_at_fermi_level_per_eV_per_atom": 0.39, "unenhanced_sommerfeld_coefficient_mJ_per_K2_per_mol_of_atoms": 0.93, "density_g_per_cm3": 5.87, "volume_Å3_per_atom": 19.49, "magnetic_order": "none", "dimensions_of_bonding": 3, "is_polar": true, "nearest_neighbours_Å": {"Cu–Zn": 2.51, "Pd–Zn": 2.53, "Ca–Cu": 2.85}, "neighbours": {"Ca": "4 Cu (1 at 2.85 and 3 at 3.20 Å), 4 Pd (1 at 2.90 and 3 at 3.17 Å) and 6 Zn (3 at 3.46 and 3 at 3.49 Å)", "Pd": "3 Zn at 2.53 Å, 3 Cu at 2.63 Å and 4 Ca (1 at 2.90 and 3 at 3.17 Å)", "Cu": "3 Zn at 2.51 Å, 3 Pd at 2.63 Å and 4 Ca (1 at 2.85 and 3 at 3.20 Å)", "Zn": "3 Cu at 2.51 Å, 3 Pd at 2.53 Å and 6 Ca (3 at 3.46 and 3 at 3.49 Å) [distorted icosahedron]"}, "lowest_mixture_of_other_formulas": [{"formula": "CaCu5", "space_group": "P6/mmm", "share_of_atoms": 0.3, "formation_energy_eV_per_atom": -0.115, "structure_is_from": "the Materials Project"}, {"formula": "CaPd2Zn3", "space_group": "P6/mmm", "share_of_atoms": 0.3, "formation_energy_eV_per_atom": -0.596, "structure_is_by_analogy": true}, {"formula": "Ca2Pd2Zn", "space_group": "Immm", "share_of_atoms": 0.25, "formation_energy_eV_per_atom": -0.701, "structure_is_by_analogy": true}, {"formula": "CaPdZn", "space_group": "Pnma", "share_of_atoms": 0.15, "formation_energy_eV_per_atom": -0.642, "structure_is_from": "the Materials Project"}], "energy_above_that_mixture_meV_per_atom": 76}, "structure": {"cell": {"a": 4.293, "c": 14.648}, "sites": [["Ca", "3a", 0, 0, 0], ["Pd", "3a", 0, 0, 0.1982], ["Cu", "3a", 0, 0, 0.8052], ["Zn", "3a", 0, 0, 0.4986]], "relaxed_in": "r²SCAN", "before_relaxation": {"source": "a calculated one from the Alexandria database", "space_group": "R3m", "cell": {"a": 4.362, "c": 14.552}, "sites": [["Ca", "3a", 0, 0, 0], ["Pd", "3a", 0, 0, 0.2], ["Cu", "3a", 0, 0, 0.803], ["Zn", "3a", 0, 0, 0.4992]]}}, "notes_on_the_results": {"notes": ["The formation energy is relative to fcc Ca, fcc Pd (ferromagnetic in r²SCAN, unlike the real metal; the moments lower that metal by about 10 meV per Pd atom), fcc Cu and hcp Zn.", "No lower state came from starting with parallel spins."]}, "run_times": {"relaxation_and_ground_state": ["The learned potential PET-MAD, first guess at the structure, which DFT may not use (4 atoms): 9 s on 4 vCPUs (AMD EPYC).", "r²SCAN single point, 4 runs (4 atoms): from 11 s (448 k-points, light settings) to 33 s (448 k-points, spin-polarised, light settings) on 4 vCPUs (Intel Xeon), summing to 80 s.", "r²SCAN relaxation (4 atoms, 675 k-points, 5 steps): 26 s on 4 vCPUs (Intel Xeon).", "r²SCAN relaxation (4 atoms, 3,125 k-points, 5 steps): 19 s on 16 vCPUs (Intel Xeon).", "r²SCAN single point with band energies (4 atoms, 675 k-points, bands at 292 k-points): 44 s on 4 vCPUs (Intel Xeon).", "Together these used 16 vCPU-minutes."]}}